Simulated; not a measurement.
{"film": "amorphous In–Ga oxide (In:Ga = 2:1)", "defect": "one Cl in place of an O", "series": "Cl atoms in place of O in amorphous In–Ga oxide (In:Ga = 2:1), from site to site", "method": "Plane-wave PAW DFT in our DFT code, at the one k-point (¼, ¼, ¼) and at the film's own fixed lattice. r²SCAN found the structures, with the middle of a smooth cutoff at 330 eV in the searches and then at 540 eV. HSE06, DD-PBE0 and HISS are single points at those structures, at 510 eV. DD-PBE0 has 1/ε∞ = 0.259 of exact exchange, by the film's calculated ε∞, and HISS is a double range-separated hybrid. An even number of electrons was relaxed without spin, and then tested for a lower magnetic state in r²SCAN, but not in the hybrids. \"HSE06, relaxed\" is no single point, but has each structure converged again in HSE06. At each charge DFT relaxed starting structures about the site. Where a first round of those gave a form of the wanted sort, with an even number of electrons, a learned potential proposed more. The lowest form of that sort was taken, which needn't be the lowest in the cell. Where hops were searched, it then settled, step by step, into any lower minimum that it reaches with its charge kept, either over less than 0.2 eV or, if that minimum is no hop away, by a way no higher than its lowest hop. The film wasn't annealed about it. At +1 it's the ion Cl⁻ at the chosen O's site, or within 2.5 Å of it. At −1, r²SCAN searched for a form that traps two further electrons on metals, of which one lies within 4.2 Å of that site or of the ion. Where there is none, or the level (+1/−1) lies over the conduction edge, it's a shallow donor as far as this search shows, and any such trap is at most metastable. Its starts had the ion at or beside its site, so that form and level are for an ion that has had no time to diffuse away. Parting into a neutral vacancy and a distant ion is often lower, and is estimated apart, where both were calculated. That adds the vacancy's formation energy to that of the added ion that is its cell's lowest in r²SCAN, with no interaction or barrier. Charge 0 wasn't searched, since all three traps of one electron that we tested gave it to the band in a larger cell. A formation energy has the Fermi level at the same method's conduction edge, counts Cl from ½Cl₂ and O from ½O₂ at rest, and has Kumagai and Oba's correction for a charge's images. A level (q/q′) is the Fermi level at which those charges' lowest forms tie. Unless they say otherwise, levels are counted from the same method's conduction edge in the perfect cell, with its atoms at rest, so a positive one is in the band. The valence edge is that cell's highest filled level, and a level under it means that the holes would rather be in the band. Two charges' forms may lie at different places, and what is calculated from both then includes the energy of that move. The edges are from a 2×2×2 mesh through Γ. Electrons that spread over more than a quarter of the atoms are the band's, and give no value. Atoms' charges and spins, lengths and harmonic wavenumbers are r²SCAN's, the last with all but the defect's own atoms held. A free energy adds the ideal gases, those atoms' modes and an O₂'s spin states, less the chosen O's three modes for each O of the film that those atoms include or replace, and no other change in the film's vibrations or edges. To see whether the glass itself had relaxed, each of r²SCAN's forms was undone and relaxed, which can miss a gain. A form one hop away wasn't, and may include one. It's the end of a hop that was recorded, and others may end lower. In, Ga and Zn count as bonded to O, F or N within 2.65, 2.35 and 2.5 Å, and to Cl within 0.35 more. Two anions are bonded within 2.1 Å, or 2.3 with Cl. A metal's count of O leaves out an added O₂. Its bond to O is broken or made if it passes that length by 0.15 Å on both sides. Coordinates are in Å from the middle of the defect's anions, or from the O that has most of a lone hole, as are a form's distances to the chosen site and to other forms. The film's change leaves out any atom that is added or taken out, with its bonds.", "film's_making": "The film is modelled by 8 cubic, periodic and stoichiometric cells of 180 atoms, with no surface and no hydrogen of their own. A learned potential cooled each from a melt, at 10 K/ps from 1,900 to 700 K, at no pressure. r²SCAN relaxed the cells to zero pressure, though a cube keeps a shear stress of about 1 GPa, and aged them: it put a vacancy (neutral, and +2) or a proton at each O, or a hydride beside each metal atom, relaxed, undid that and relaxed again, and kept any form that was over 0.04 eV lower with no O–O or metal–metal bond. A wider search can still find lower ones. A sputtered or ALD film isn't made so, and its structure may differ.", "known_errors": "At 30 sites of ten such defects in three compositions, r²SCAN's search was repeated with up to twice the starts and other random shakes. Of their 55 forms, 51 kept their energy within 0.05 eV. The other four differed by 0.3 to 0.5 eV (20 to 35% of r²SCAN's mean gap), two each way, so a search can miss a lower form. The two that fell were among the five traps beside F or Cl, so the level (+1/−1) may well be too high, there by 0.15 eV. In cells four times as large, relaxed again in r²SCAN at the lower cutoff and with no new search, 55 formation energies moved by 0.13 eV, and 39 levels by 0.12 (root mean squares; both about 9% of that gap). Those of charged added O, of two holes and of two trapped electrons moved by up to 0.5. At the same structures, 16 r²SCAN levels differed in VASP by 0.04 eV, and 47 formation energies by 0.08 (root mean squares; 3 and 6% of that gap). At 15 sites this defect's formation energy at +1 was higher there, by 0.13 eV (9%) on average, for a reason that we haven't traced. From each method's conduction edge, 27 two-electron levels of added O, and of N, F or Cl in an O's place, lay on average 0.60 eV higher in r²SCAN than in the RPA with G₀W₀'s edge, and 0.42 higher in HSE06 (20 and 14% of G₀W₀'s gap). DD-PBE0's and HISS's differed from the RPA's by 2 and 4% of it (root mean squares).", "lab_check": "No energy or level of this defect in an amorphous film was compared with a measurement, so those and their trends with composition are unchecked. In crystals, the enthalpies of making ZnCl₂, GaCl₃ and InCl₃ from their metals' oxides and Cl₂, with O₂ given off, were compared with measured ones, at 298 K and with r²SCAN's harmonic modes. HSE06's were 0.06 eV off for each Cl (a root mean square; 25% of these small enthalpies), within our bar of 0.2 eV, r²SCAN's 28%, DD-PBE0's 24% and HISS's 9%. HSE06's changes between metals were off by 12% of the measured changes, within our bar of 50%. None has dispersion, which would lower these open crystals, so errors may cancel there. HSE06's gap of amorphous InGaZnO₄ is 21% under measured ones, and DD-PBE0's and HISS's are 8 to 9% over.", "cell": {"atoms": "In48 Ga24 O108", "side_Å": 13.28, "film's_density_g/cm³": 6.44}, "site": "cell 6, site 78 (In4), an O that was chosen at random, apart from its cell's others", "that_O_in_the_perfect_film": {"its_metals_(and_how_many_O_each_has)": "In at 2.16 Å (6 O), In at 2.17 Å (6 O), In at 2.25 Å (5 O), In at 2.30 Å (6 O)", "Bader_charge_e": -1.3, "electron's_potential_energy_over_the_mean_at_O_eV": 0.22, "atoms_within_3.5_Å_of_it_xyz": "O 0.00 0.00 0.00; In -1.36 1.67 -0.15; In -1.12 -0.95 1.60; In 1.07 -1.82 -0.79; In 1.79 1.34 -0.53; O 0.31 -2.45 1.14; O 0.00 2.25 -1.63; O 2.33 -0.36 -1.57; O -2.41 0.85 1.60; O 2.63 0.58 1.36; O 0.11 0.43 3.04; O -3.01 0.83 -1.23"}, "cell's_gap_eV": {"r²SCAN": 1.55, "HSE06": 2.56, "DD-PBE0": 3.34, "HISS": 3.52, "HSE06, relaxed": 2.62}, "calculated_static_permittivity_in_the_correction": 14.8, "charges": [{"charge": "+1", "starting_structures": "26", "it_is": "a chloride ion", "its_anions": [{"atom": "Cl", "its_metals_(and_how_many_O_each_has)": "In at 2.47 Å (5 O), In at 2.61 Å (4 O), In at 2.61 Å (5 O)", "Bader_charge_e": -0.63}], "from_the_chosen_site_Å": 0.99, "film's_change": {"furthest_move": "O by 1.19 Å", "move_over_0.5_Å": "2 O and 1 In", "bonds_broken": "1 Ga–O", "bonds_made": "1 Ga–O"}, "atoms_within_3.5_Å_xyz": "Cl 0.00 0.00 0.00; In -0.69 -0.45 2.33; In 2.05 -1.59 -0.30; In -0.93 2.39 0.52; O 1.29 -1.87 1.69; O 0.61 2.71 -0.82; O -1.82 -1.54 -1.71; Ga -2.26 0.28 -1.97; O -2.58 1.45 -0.57; O 2.90 0.20 -0.91; O -1.90 1.39 2.21; O -2.22 -1.68 1.65; In 2.54 2.02 0.05; O -0.90 0.90 -3.04; O 1.27 -2.26 -2.08", "its_own_atoms'_wavenumbers_cm⁻¹": [281, 260, 160], "formation_energy_eV": {"r²SCAN": 1.55, "HSE06": 1.78, "DD-PBE0": 2.11, "HISS": 2.23, "HSE06, relaxed": 1.73}, "of_which_the_images'_correction_in_r²SCAN_eV": 0.12, "to_add_for_a_free_energy_eV": {"against": "1 bar of Cl₂ and 0.2 bar of O₂", "100 °C": -0.02}}, {"charge": "−1", "starting_structures": "45, of which 39 shared their charge with a band, or had no bond to hold it", "it_is": "a chloride ion, with two electrons trapped near it", "its_anions": [{"atom": "Cl", "its_metals_(and_how_many_O_each_has)": "In at 2.48 Å (5 O), In at 2.49 Å (5 O), In at 2.63 Å (3 O)", "Bader_charge_e": -0.65}], "trapped_electrons": {"of_the_highest_filled_level": "In with 3 O has 23% (and gains 0.72 e), In with 4 O has 12% (and gains 0.36 e)", "closest_of_those_metals": "In–In at 2.98 Å, against 3.78 in the perfect film"}, "from_the_chosen_site_Å": 0.8, "film's_change": {"furthest_move": "O by 1.96 Å", "move_over_0.5_Å": "3 O and 2 In", "bonds_broken": "4 In–O and 1 Ga–O", "bonds_made": "2 In–O and 1 Ga–O"}, "atoms_within_3.5_Å_xyz": "Cl 0.00 0.00 0.00; In -0.93 2.27 0.37; In -0.77 -0.67 2.27; In 1.69 -1.95 -0.53; O 0.82 -2.05 1.78; O 0.63 2.61 -1.02; O 2.70 -0.09 -1.07; O -2.53 1.32 -0.77; In 2.53 1.76 -0.12; O -1.86 -1.73 -1.77; Ga -2.30 0.07 -2.11; O -1.96 1.24 2.09; O -0.84 0.48 -3.16; O -2.34 -1.85 1.57", "its_own_atoms'_wavenumbers_cm⁻¹": [309, 264, 126], "trapped_electrons'_Kohn–Sham_level_from_the_conduction_edge_eV": {"r²SCAN": -0.18, "HSE06": -0.66, "DD-PBE0": -1.36, "HISS": -1.12, "HSE06, relaxed": -0.92}, "formation_energy_eV": {"r²SCAN": 4.41, "HSE06": 4.33, "DD-PBE0": 4.01, "HISS": 4.35, "HSE06, relaxed": 4.25}, "of_which_the_images'_correction_in_r²SCAN_eV": 0.03, "to_add_for_a_free_energy_eV": {"against": "1 bar of Cl₂ and 0.2 bar of O₂", "100 °C": -0.02}}], "between_the_charges'_forms_in_r²SCAN_Å": {"+1 and −1": 0.2}, "levels_from_the_conduction_edge_eV": {"(+1/−1)": {"r²SCAN": 1.43, "HSE06": 1.28, "DD-PBE0": 0.95, "HISS": 1.06, "HSE06, relaxed": 1.26}}, "stablest_of_these_charges_at_the_conduction_edge,_before_any_hop": {"r²SCAN": "+1", "HSE06": "+1", "DD-PBE0": "+1", "HISS": "+1", "HSE06, relaxed": "+1"}, "those_methods_agree_on_it": true, "notes": ["At charge +1, this is the form into which it settled while its hops were searched, 0.15 eV under the first search's lowest in r²SCAN. ", "At charge −1, in r²SCAN, the highest filled level lies over the conduction edge or within 0.3 eV of it, so in a larger cell the band may take its electrons.", "In r²SCAN, HSE06, DD-PBE0, HISS and relaxed HSE06 it's a shallow donor here, unless the ion can leave its site behind, and this form at −1 is at most metastable."], "note_on_the_runs": "A run of rough relaxations has up to four, with the time of all and the steps of the longest.", "run_times": ["rough r²SCAN relaxations of a search, in our DFT code, 36 runs (180 atoms): 114 to 4,133 s each on 4 vCPUs (AMD EPYC, AMD EPYC 9755, Intel Xeon).", "relaxations with a learned potential, and not DFT (180 atoms): 9 s on one shared H100.", "r²SCAN relaxation and single point, in our DFT code, 4 runs (180 atoms): 166 to 413 s each on 8 vCPUs (AMD EPYC, Intel Xeon).", "single points in HSE06, DD-PBE0, HISS, with the search for lower states, in our DFT code, 3 runs (180 atoms): 40 to 71 s each on one H100.", "HSE06 relaxation and single point, in our DFT code, 3 runs (180 atoms): 25 to 46 s each on one H100.", "r²SCAN force constants by finite differences, in our DFT code, 4 runs (180 atoms): 277 to 571 s each on 8 vCPUs (AMD EPYC, AMD EPYC 9755, Intel Xeon).", "the molecule Cl₂ in each method, with its modes, in our DFT code (2 atoms): 129 s on 8 vCPUs (AMD EPYC).", "the molecule O₂ in each method, in our DFT code (2 atoms): 82 s on one H200.", "rough r²SCAN relaxations of a search, in our DFT code (180 atoms): 60 s on 8 vCPUs (AMD EPYC).", "single points in HSE06, DD-PBE0, HISS, with the search for lower states, in our DFT code (180 atoms): 38 s on one H200.", "HSE06 relaxation and single point, in our DFT code (180 atoms): 20 s on one H200.", "single points in r²SCAN, HSE06, DD-PBE0, HISS, with the search for lower states, in our DFT code (180 atoms): 132 s on one H200.", "single points in HSE06, with the search for lower states, in our DFT code (180 atoms): 38 s on one H200."]}